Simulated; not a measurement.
{"formula": "OsAs2", "space_group": "Pnnm", "property": "relaxed structure and ground state", "method": {"name": "r²SCAN0", "program": "dft", "in_general": "The crystal is relaxed with density functional theory in a plane-wave PAW code, using r²SCAN0, a hybrid of r²SCAN with a quarter of exact exchange, with spin. DFT starts from a learned potential's guess (PET-MAD or PET-OMat) where that lies near the starting structure, and from the starting structure too where the guess goes far. A few collinear magnetic orders are tried wherever a moment survives, and the relaxation keeps the starting symmetry unless such an order lowers it. All this is at 0 K, for perfectly ordered crystals, without zero-point energy, spin–orbit coupling, a Hubbard U or long-range dispersion forces. Here r²SCAN relaxes each crystal first and searches its magnetic orders. r²SCAN0 then relaxes it again on a coarser k-mesh, and its energy is corrected to the usual mesh by the change that r²SCAN shows between the two. In HSE06, where we tested it, that leaves an error of about 2 meV per atom in an insulator, and up to 20 in a metal. Where both functionals give a crystal no moments and a gap of over 0.15 eV, and r²SCAN shows that the coarser mesh displaces its structure, that is corrected in the same way."}, "values": {"volume_Å3_per_atom": 16.63, "density_g_per_cm3": 11.32, "formation_energy_eV_per_atom": -0.437, "band_gap_eV": 2.07, "least_direct_gap_eV": 2.44, "magnetic_order": "none"}, "structure": {"cell": {"a": 5.379, "b": 6.169, "c": 3.007}, "sites": [["Os", "2a", 0, 0, 0], ["As", "4g", 0.1704, 0.3673, 0]], "relaxed_in": "r²SCAN0", "starting_structure": "a measured one from the Crystallography Open Database", "before_relaxation": {"space_group": "Pnnm", "cell": {"a": 5.412, "b": 6.19, "c": 3.013}, "sites": [["Os", "2a", 0, 0, 0], ["As", "4g", 0.1701, 0.3671, 0]]}}, "measured": ["Measured at an unlisted temperature: a = 5.412 Å, b = 6.190 Å and c = 3.013 Å (Acta Chemica Scandinavica A 31, 253, 1977; COD 9009917). The relaxed volume is 1.1% smaller. In the measured cell, the relaxed fractional coordinates put every atom within 0.01 Å of its measured place."], "notes_on_the_results": {"notes": ["Relaxed OsAs₂: space group Pnnm, 6 atoms in the primitive cell, 16.63 Å³ per atom, 11.32 g/cm³", "Neighbours: Os has 6 As (2 at 2.44 and 4 at 2.46 Å) and 2 Os at 3.01 Å [OsAs₆ octahedron, angles 75 to 105°]. As has 3 Os (1 at 2.44 and 2 at 2.46 Å) and 1 As at 2.46 Å.", "Formation energy: −0.437 eV per atom, from hcp Os (space group P6_3/mmc) and grey As (space group R-3m).", "Magnetism: no moments. No lower state with moments came from a search in r²SCAN, or from a start with high spins in r²SCAN0.", "r²SCAN had relaxed the crystal to 17.06 Å³ per atom.", "Band gap (r²SCAN0): 2.07 eV, indirect, from a point near k = (0, 0.39, 0.19) to a point near k = (0, 0, 0.2). The least direct gap is 2.44 eV, at a point near k = (0.01, 0.26, 0.22). On this structure r²SCAN's gap is 0.81 eV, and its least direct gap is 1.09 eV. Here k is in the reciprocal axes of the conventional cell."]}, "run_times": {"this_calculation": ["The learned potential PET-MAD, first guess at the structure, which DFT may not use (6 atoms): 12 s on 4 vCPUs (AMD EPYC).", "r²SCAN single point, 5 runs (6 atoms): from 3 s (72 k-points) to 7 s (384 k-points) on 4 vCPUs (AMD EPYC), summing to 28 s.", "r²SCAN relaxation (6 atoms, 168 k-points, 6 steps): 8 s on 4 vCPUs (AMD EPYC).", "r²SCAN0 single point, 3 runs (6 atoms): from 8 s (72 k-points) to 26 s (225 k-points) on 16 vCPUs, summing to 47 s.", "r²SCAN0 single point (6 atoms, 72 k-points, spin-polarised): 1.7 min on 16 vCPUs (AMD EPYC).", "r²SCAN0 relaxation (6 atoms, 72 k-points, 6 steps): 52 s on 16 vCPUs (AMD EPYC).", "r²SCAN single point with band energies, 3 runs (6 atoms, 224 k-points): from 5 s (bands at 32 k-points) to 9 s (bands at 228 k-points) on 4 vCPUs (AMD EPYC), summing to 19 s.", "r²SCAN0 single point with band energies (6 atoms, 225 k-points, bands at 7 k-points): 22 s on 16 vCPUs (Intel Xeon).", "Together these used 64 vCPU-minutes."]}}